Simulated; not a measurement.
{"formula": "CaV2O4", "space_group": "P1", "property": "electric field gradients and quadrupole couplings", "method": {"name": "r²SCAN+U (U = 1 eV on V)", "program": "dft", "known_error": "In our tests on 74 crystals, none a known magnet or with a U, 83 quadrupole couplings lay typically 10% from the measured ones, but small ones can be far off, and in four salts with nearly degenerate d orbitals Fe's Mössbauer splittings were mostly 1.6 to 3 times too large."}, "notes": ["The gradients are for atoms at rest. Vzz is the tensor's principal value of largest size. A coupling is the size of eQVzz/h, for the isotope's tabulated quadrupole moment Q (Stone, IAEA, INDC(NDS)-0833, 2021). A site's number counts its element's sites in the structure's order.", "The gradients are those of the magnetic state, whose order, uneven filling of the orbitals or slight distortion can give a site a gradient or an asymmetry that the structure's symmetry forbids. Where it makes a site's atoms differ, the largest is given. An NQR line leaves out the hyperfine field of that order, which would split it.", "The remaining notes are on the crystal's structure and ground state.", "In our tests on oxides, the gap in r²SCAN with a U missed measured ones by 0.5 eV on average, and was about as often too wide as too narrow.", "r²SCAN+U can choose the wrong magnetic order, or give one to a crystal that really has none.", "With a U, an order of the d orbitals can distort a crystal far more than it really does."], "caution": "Some of these results are doubtful; see the notes after them.", "structure": {"cell": {"a": 6.142, "b": 6.159, "c": 15.244, "alpha": 88.45, "beta": 88.16, "gamma": 61.77}, "sites": [["Ca", "1a", 0, 0, 0], ["Ca", "1a", 0.0008, 0.0048, 0.2439], ["Ca", "1a", 0.3387, 0.3363, 0.3339], ["Ca", "1a", 0.341, 0.3384, 0.956], ["Ca", "1a", 0.3427, 0.344, 0.5823], ["Ca", "1a", 0.6776, 0.6794, 0.6668], ["V", "1a", 0.0036, 0.4997, 0.1257], ["V", "1a", 0.0116, 0.0104, 0.6178], ["V", "1a", 0.1727, 0.1753, 0.7859], ["V", "1a", 0.1744, 0.6892, 0.7877], ["V", "1a", 0.341, 0.8409, 0.4552], ["V", "1a", 0.4949, 0.0066, 0.1254], ["V", "1a", 0.4982, 0.504, 0.1257], ["V", "1a", 0.6701, 0.6694, 0.2908], ["V", "1a", 0.6745, 0.6794, 0.9106], ["V", "1a", 0.6848, 0.1762, 0.7855], ["V", "1a", 0.8388, 0.3422, 0.4556], ["V", "1a", 0.8404, 0.8399, 0.4554], ["O", "1a", 0.0112, 0.5116, 0.8584], ["O", "1a", 0.0208, 0.9982, 0.3894], ["O", "1a", 0.1415, 0.1671, 0.5291], ["O", "1a", 0.1503, 0.7266, 0.5371], ["O", "1a", 0.1791, 0.1853, 0.0625], ["O", "1a", 0.1908, 0.6357, 0.059], ["O", "1a", 0.2932, 0.8879, 0.7104], ["O", "1a", 0.3251, 0.3317, 0.1941], ["O", "1a", 0.3542, 0.3402, 0.7274], ["O", "1a", 0.3857, 0.802, 0.2009], ["O", "1a", 0.4993, 0.5259, 0.8556], ["O", "1a", 0.5156, 0.0104, 0.8612], ["O", "1a", 0.534, 0.95, 0.3745], ["O", "1a", 0.5396, 0.5174, 0.3832], ["O", "1a", 0.6345, 0.1942, 0.0594], ["O", "1a", 0.6585, 0.6841, 0.5226], ["O", "1a", 0.6728, 0.6763, 0.0358], ["O", "1a", 0.7187, 0.142, 0.5301], ["O", "1a", 0.7958, 0.3933, 0.2037], ["O", "1a", 0.8032, 0.8121, 0.1971], ["O", "1a", 0.8689, 0.2911, 0.7043], ["O", "1a", 0.8842, 0.8599, 0.7108], ["O", "1a", 0.9591, 0.5399, 0.3822], ["O", "1a", 0.996, 0.0243, 0.8537]], "relaxed_in": "r²SCAN+U (U = 1 eV on V)", "starting_structure": "a calculated one from the Materials Project"}, "values": {"sites": {"Ca1": {"Vzz_1e21_V_per_m2": 1.81, "asymmetry": 0.61, "isotope": "43Ca", "quadrupole_coupling_size_MHz": 1.78, "highest_NQR_line_MHz": 0.367}, "Ca2": {"Vzz_1e21_V_per_m2": 1.8, "asymmetry": 0.82, "isotope": "43Ca", "quadrupole_coupling_size_MHz": 1.78, "highest_NQR_line_MHz": 0.353}, "Ca3": {"Vzz_1e21_V_per_m2": 1.85, "asymmetry": 0.41, "isotope": "43Ca", "quadrupole_coupling_size_MHz": 1.82, "highest_NQR_line_MHz": 0.383}, "Ca4": {"Vzz_1e21_V_per_m2": -2.99, "asymmetry": 0.39, "isotope": "43Ca", "quadrupole_coupling_size_MHz": 2.95, "highest_NQR_line_MHz": 0.622}, "Ca5": {"Vzz_1e21_V_per_m2": 1.43, "asymmetry": 0.25, "isotope": "43Ca", "quadrupole_coupling_size_MHz": 1.41, "highest_NQR_line_MHz": 0.3}, "Ca6": {"Vzz_1e21_V_per_m2": 1.59, "asymmetry": 0.36, "isotope": "43Ca", "quadrupole_coupling_size_MHz": 1.57, "highest_NQR_line_MHz": 0.332}, "V1": {"Vzz_1e21_V_per_m2": -5.09, "asymmetry": 0.37, "Vzz_axis": "towards a neighbouring O", "isotope": "51V", "quadrupole_coupling_size_MHz": 6.4, "highest_NQR_line_MHz": 1.35}, "V2": {"Vzz_1e21_V_per_m2": -7.25, "asymmetry": 0.42, "Vzz_axis": "towards a neighbouring O", "isotope": "51V", "quadrupole_coupling_size_MHz": 9.12, "highest_NQR_line_MHz": 1.92}, "V3": {"Vzz_1e21_V_per_m2": -6.19, "asymmetry": 0.63, "Vzz_axis": "towards a neighbouring O", "isotope": "51V", "quadrupole_coupling_size_MHz": 7.78, "highest_NQR_line_MHz": 1.6}, "V4": {"Vzz_1e21_V_per_m2": -7.8, "asymmetry": 0.31, "Vzz_axis": "towards a neighbouring O", "isotope": "51V", "quadrupole_coupling_size_MHz": 9.8, "highest_NQR_line_MHz": 2.08}, "V5": {"Vzz_1e21_V_per_m2": -6.92, "asymmetry": 0.5, "Vzz_axis": "towards a neighbouring O", "isotope": "51V", "quadrupole_coupling_size_MHz": 8.7, "highest_NQR_line_MHz": 1.82}, "V6": {"Vzz_1e21_V_per_m2": -4.74, "asymmetry": 0.52, "Vzz_axis": "towards a neighbouring O", "isotope": "51V", "quadrupole_coupling_size_MHz": 5.96, "highest_NQR_line_MHz": 1.24}, "V7": {"Vzz_1e21_V_per_m2": -4.9, "asymmetry": 0.58, "Vzz_axis": "towards a neighbouring O", "isotope": "51V", "quadrupole_coupling_size_MHz": 6.16, "highest_NQR_line_MHz": 1.27}, "V8": {"Vzz_1e21_V_per_m2": -7.63, "asymmetry": 0.5, "Vzz_axis": "towards a neighbouring O", "isotope": "51V", "quadrupole_coupling_size_MHz": 9.59, "highest_NQR_line_MHz": 2.0}, "V9": {"Vzz_1e21_V_per_m2": 1.29, "asymmetry": 0.45, "Vzz_axis": "at 36° to its shortest bond (to O)", "isotope": "51V", "quadrupole_coupling_size_MHz": 1.62, "highest_NQR_line_MHz": 0.34}, "V10": {"Vzz_1e21_V_per_m2": -6.82, "asymmetry": 0.37, "Vzz_axis": "towards a neighbouring O", "isotope": "51V", "quadrupole_coupling_size_MHz": 8.58, "highest_NQR_line_MHz": 1.81}, "V11": {"Vzz_1e21_V_per_m2": -6.59, "asymmetry": 0.47, "Vzz_axis": "towards a neighbouring O", "isotope": "51V", "quadrupole_coupling_size_MHz": 8.28, "highest_NQR_line_MHz": 1.73}, "V12": {"Vzz_1e21_V_per_m2": -7.01, "asymmetry": 0.58, "Vzz_axis": "towards a neighbouring O", "isotope": "51V", "quadrupole_coupling_size_MHz": 8.81, "highest_NQR_line_MHz": 1.82}, "O1": {"Vzz_1e21_V_per_m2": -2.71, "asymmetry": 0.67, "isotope": "17O", "quadrupole_coupling_size_MHz": 1.68, "highest_NQR_line_MHz": 0.468}, "O2": {"Vzz_1e21_V_per_m2": -3.24, "asymmetry": 0.31, "isotope": "17O", "quadrupole_coupling_size_MHz": 2.01, "highest_NQR_line_MHz": 0.592}, "O3": {"Vzz_1e21_V_per_m2": -3.33, "asymmetry": 0.3, "isotope": "17O", "quadrupole_coupling_size_MHz": 2.06, "highest_NQR_line_MHz": 0.607}, "O4": {"Vzz_1e21_V_per_m2": -3.12, "asymmetry": 0.27, "isotope": "17O", "quadrupole_coupling_size_MHz": 1.93, "highest_NQR_line_MHz": 0.571}, "O5": {"Vzz_1e21_V_per_m2": -2.23, "asymmetry": 0.62, "isotope": "17O", "quadrupole_coupling_size_MHz": 1.38, "highest_NQR_line_MHz": 0.389}, "O6": {"Vzz_1e21_V_per_m2": -1.94, "asymmetry": 0.67, "isotope": "17O", "quadrupole_coupling_size_MHz": 1.2, "highest_NQR_line_MHz": 0.336}, "O7": {"Vzz_1e21_V_per_m2": -3.9, "asymmetry": 0.35, "isotope": "17O", "quadrupole_coupling_size_MHz": 2.42, "highest_NQR_line_MHz": 0.708}, "O8": {"Vzz_1e21_V_per_m2": -3.99, "asymmetry": 0.09, "isotope": "17O", "quadrupole_coupling_size_MHz": 2.47, "highest_NQR_line_MHz": 0.739}, "O9": {"Vzz_1e21_V_per_m2": -3.08, "asymmetry": 0.14, "isotope": "17O", "quadrupole_coupling_size_MHz": 1.91, "highest_NQR_line_MHz": 0.569}, "O10": {"Vzz_1e21_V_per_m2": -2.71, "asymmetry": 0.44, "isotope": "17O", "quadrupole_coupling_size_MHz": 1.68, "highest_NQR_line_MHz": 0.486}, "O11": {"Vzz_1e21_V_per_m2": -2.12, "asymmetry": 0.79, "isotope": "17O", "quadrupole_coupling_size_MHz": 1.31, "highest_NQR_line_MHz": 0.36}, "O12": {"Vzz_1e21_V_per_m2": -3.89, "asymmetry": 0.54, "isotope": "17O", "quadrupole_coupling_size_MHz": 2.41, "highest_NQR_line_MHz": 0.687}, "O13": {"Vzz_1e21_V_per_m2": -3.52, "asymmetry": 0.3, "isotope": "17O", "quadrupole_coupling_size_MHz": 2.18, "highest_NQR_line_MHz": 0.642}, "O14": {"Vzz_1e21_V_per_m2": -3.58, "asymmetry": 0.19, "isotope": "17O", "quadrupole_coupling_size_MHz": 2.22, "highest_NQR_line_MHz": 0.66}, "O15": {"Vzz_1e21_V_per_m2": -1.92, "asymmetry": 0.6, "isotope": "17O", "quadrupole_coupling_size_MHz": 1.19, "highest_NQR_line_MHz": 0.336}, "O16": {"Vzz_1e21_V_per_m2": -3.22, "asymmetry": 0.31, "isotope": "17O", "quadrupole_coupling_size_MHz": 1.99, "highest_NQR_line_MHz": 0.588}, "O17": {"Vzz_1e21_V_per_m2": 2.45, "asymmetry": 0.12, "isotope": "17O", "quadrupole_coupling_size_MHz": 1.51, "highest_NQR_line_MHz": 0.453}, "O18": {"Vzz_1e21_V_per_m2": -3.21, "asymmetry": 0.13, "isotope": "17O", "quadrupole_coupling_size_MHz": 1.99, "highest_NQR_line_MHz": 0.595}, "O19": {"Vzz_1e21_V_per_m2": -2.81, "asymmetry": 0.14, "isotope": "17O", "quadrupole_coupling_size_MHz": 1.74, "highest_NQR_line_MHz": 0.52}, "O20": {"Vzz_1e21_V_per_m2": -2.8, "asymmetry": 0.15, "isotope": "17O", "quadrupole_coupling_size_MHz": 1.73, "highest_NQR_line_MHz": 0.517}, "O21": {"Vzz_1e21_V_per_m2": -4.11, "asymmetry": 0.39, "isotope": "17O", "quadrupole_coupling_size_MHz": 2.54, "highest_NQR_line_MHz": 0.742}, "O22": {"Vzz_1e21_V_per_m2": -3.6, "asymmetry": 0.39, "isotope": "17O", "quadrupole_coupling_size_MHz": 2.23, "highest_NQR_line_MHz": 0.65}, "O23": {"Vzz_1e21_V_per_m2": -3.52, "asymmetry": 0.1, "isotope": "17O", "quadrupole_coupling_size_MHz": 2.18, "highest_NQR_line_MHz": 0.652}, "O24": {"Vzz_1e21_V_per_m2": -2.55, "asymmetry": 0.35, "isotope": "17O", "quadrupole_coupling_size_MHz": 1.58, "highest_NQR_line_MHz": 0.462}}}, "ground_state": {"method": "r²SCAN+U", "program": "dft", "energy_above_hull_meV_per_atom": 85, "magnetic_order": "ferrimagnetic", "kind_of_order_is_decided_in_this_method": false}, "notes_on_the_results": {"notes": ["By Löwdin's projections, V2's d orbitals hold 3.28 electrons, and dxy + dx²−y² − (dxz + dyz)/2 − dz² is −0.57, with z along the axis of Vzz; V4's d orbitals hold 3.27 electrons, and dxy + dx²−y² − (dxz + dyz)/2 − dz² is −0.56, with z along the axis of Vzz; V8's d orbitals hold 3.28 electrons, and dxy + dx²−y² − (dxz + dyz)/2 − dz² is −0.58, with z along the axis of Vzz. These counts move charge from anions to cations, so they compare only between sites with like neighbours, and to about 0.03 electron. A positive imbalance makes Vzz more positive, but uneven p orbitals, which aren't counted, often outweigh it.", "Where the asymmetry is near 1, Vzz's sign and axis say little.", "The remaining notes are on the crystal's structure and ground state.", "The crystal's relaxation began in space group Cm with 42 atoms in the primitive cell, and didn't keep that symmetry.", "The crystal lies 85 meV per atom above another structure of this formula, one from the Materials Project in space group P2_1/c.", "The magnetic order is undecided, since the lowest states are too close to rank with confidence.", "The electrons with a U may settle in several states, and this is the lowest that a search found in this cell."]}, "run_times": {"this_property": ["r²SCAN+U single point with electric field gradients (42 atoms, 96 k-points, spin-polarised): 6.1 min on 16 vCPUs (AMD EPYC).", "r²SCAN+U single point (42 atoms, 96 k-points, spin-polarised): 6.9 min on 16 vCPUs (AMD EPYC).", "Together these used 3.5 vCPU-hours."]}}